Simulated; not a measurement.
{"formula": "K2TeCl4", "space_group": "I4/mmm", "property": "Bader charges", "method": {"name": "r²SCAN+rVV10, with Bader's analysis of the density", "program": "our DFT code", "known_error": "In our tests on over 100 crystals, our DFT code's and VASP's mean charges of an element differed by 0.01 e in the median, and by about 0.3 e at most, in perchlorates, where our DFT code's match a calculation with all the electrons."}, "notes": ["A Bader charge is not an oxidation state: in a salt it's usually smaller, and in an alloy it also counts how the atoms share the space.", "Our own script averages the atoms' charges, and gives any maximum of the density on a bond between two like atoms of a non-metal or metalloid to those atoms.", "The values leave out spin–orbit coupling.", "The remaining notes are on the crystal's structure and ground state.", "The gap of a halide in r²SCAN+rVV10 is typically 25 to 35% too narrow, by our tests."], "values": {"mean_charges_e": {"K": 0.87, "Te": 0.88, "Cl": -0.65}, "mean_basin_volumes_Å3": {"K": 20.8, "Te": 35.2, "Cl": 32.6}}, "structure": {"cell": {"a": 7.247, "c": 7.954}, "sites": [["K", "4d", 0, 0.5, 0.25], ["Te", "2a", 0, 0, 0], ["Cl", "8h", 0.2542, 0.2542, 0]], "relaxed_in": "r²SCAN+rVV10", "starting_structure": "a calculated one from the Alexandria database"}, "ground_state": {"method": "r²SCAN+rVV10", "program": "our DFT code", "energy_above_hull_meV_per_atom": 50, "magnetic_order": "none"}, "run_times": {"this_property": ["Our DFT code, r²SCAN+rVV10 single point with Bader charges (7 atoms, 192 k-points): 17 s on 4 vCPUs (Intel Xeon)."]}}